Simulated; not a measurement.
{"formula": "BiBO3", "space_group": "P2_1/c", "property": "point defect", "of": {"defect": "Be on B's site"}, "method": {"name": "HSE06 supercell at one k-point, with the atoms held where r²SCAN left them after a search in PBEsol, and corrected for its size", "program": "VASP 6.6.1, with our DFT code for the band gap and the permittivities, and pydefect 0.10.1 for the correction", "known_error": "Only two deep acceptors' levels were checked, which were 0.06 and 0.13 eV deeper than measured; it binds localised holes less deeply than our study in r²SCAN, by up to 2 eV in the widest gaps."}, "notes": ["Charges from +1 to −1 were calculated, in a supercell of 80 atoms whose images lie 10.1 Å apart. There, at one mean-value k-point, away from Γ, VASP relaxed nine defect structures with PBEsol, and then, with r²SCAN, the best at each charge that the defect held. A relaxation stops, often at its first step in the second functional, once it is predicted to gain under 4 meV more in the first or 8 meV in the second, and that gain is counted. One that runs out of steps may have up to 50 meV left. The size correction (after Kumagai and Oba) uses a static permittivity of 12 to 24 by axis.", "Only the nearest neighbours are listed, so longer bonds may be left out.", "In such a compound of Bi, HSE06's gap may be too wide as well as too narrow, and the levels' depths err with it.", "The remaining notes are on the crystal's structure and ground state.", "With spin–orbit coupling a gap in r²SCAN is usually too narrow, so it needn't be nearer the real one than the gap without."], "caution": "Some of these results are doubtful; see the notes after them.", "structure": {"cell": {"a": 6.616, "b": 5.052, "c": 8.321, "beta": 109.25}, "sites": [["Bi", "4e", 0.2414, 0.2395, 0.1237], ["B", "4e", 0.2895, 0.7472, 0.8878], ["O", "4e", 0.1651, 0.6229, 0.4663], ["O", "4e", 0.2614, 0.0223, 0.363], ["O", "4e", 0.4296, 0.615, 0.3281]], "relaxed_in": "r²SCAN", "starting_structure": "a measured one from the Crystallography Open Database"}, "values": {"host_band_gap_eV": 4.43, "stable_charges": [0, -1], "further_charges_may_be_stable": true, "transition_levels": [{"charges": "0/-1", "above_valence_band_eV": null, "below_conduction_band_eV": null}]}, "ground_state": {"method": "r²SCAN", "program": "our DFT code", "energy_above_hull_meV_per_atom": 0, "magnetic_order": "none"}, "notes_on_the_results": {"notes": ["VASP then ran HSE06 on two of the defect's structures and on the perfect cell, with the atoms held. Those are the states that were stable in r²SCAN or might become so, and the hybrid hasn't tested any other charge. The valence-band top is the perfect cell's highest level, moved by r²SCAN's step from its k-point to the true top, and the gap of 4.4 eV is HSE06's by our DFT code. These values leave out spin–orbit coupling, which narrows the ground state's gap by 0.46 eV.", "As the Fermi level rises through the gap, the defect's charge goes from 0 to −1. (0/−1) isn't settled: at a charge of 0, the study in r²SCAN, with self-interaction taken out, traps its hole, and the hybrid binds it less than that study does, and by under 0.6 eV if at all, on a structure from that study. It isn't known whether the defect can turn positive.", "Counting from the valence-band top, the study from r²SCAN's energies, in the same gap, has (0/−1) at 0.39 eV. That study's energy at a charge of 0 isn't plain r²SCAN's, whose self-interaction tends to spread a carrier. The trapped hole's energy is taken from its orbital, as calculated in the same structure without that carrier.", "At a charge of −1, it has 3 O at 1.53 Å, where B had 3 O at 1.38 Å.", "With self-interaction taken out, the study in r²SCAN traps a hole 0.39 eV from the valence-band top, at a charge of 0. Methods can differ by half an eV or more on such a carrier, even on one structure.", "These further numbers aren't settled. A state at a charge of 0 isn't counted, since a carrier is bound less than in r²SCAN with its self-interaction taken out. If it is counted, then by HSE06's own states, at 0 and −1, (0/−1) lies 0.12 eV inside the valence band.", "No starting structure put a second hole into the first one's distortion, so a state with two may lie lower than any here, which would deepen its level or add one.", "The remaining notes are on the crystal's structure and ground state.", "Without spin–orbit coupling, a wide gap in r²SCAN of an oxide of Bi is typically within about 10% of the measured edge of absorption."]}, "run_times": {"this_property": ["Our DFT code, r²SCAN single point, 2 runs (20 atoms): 7 s (36 k-points) and 19 s (150 k-points) on 4 vCPUs.", "Our DFT code, HSE06 single point with band energies (20 atoms, 24 k-points, bands at 3 k-points): 1.8 min on 16 vCPUs (Intel Xeon).", "Our DFT code, r²SCAN single point with band energies (20 atoms, 72 k-points, bands at 4 k-points): 21 s on 4 vCPUs (AMD EPYC).", "Our DFT code, r²SCAN DFPT Γ-point phonons, permittivity and Born charges with their ground state (20 atoms, 36 k-points, further k-points of its own for the field's response): 41 s on 16 vCPUs (AMD EPYC).", "pydefect, finite-size charge corrections, 16 runs: 1 to 4 s each on 4 vCPUs (AMD EPYC), summing to 36 s.", "Its runs, timed or not, include those on the perfect crystal, and the semilocal search for the defect's structures."]}}